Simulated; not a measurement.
{"property": "migration barrier of a dopant or an impurity", "host": "ZnSe", "host_structure": "zinc-blende", "guest": "Na", "defect": "interstitial Na", "charge": 1, "unpaired_electrons": 0, "choice_of_charge": "Only this charge was tried. It needn't be the stable one at a given Fermi level.", "definition": "The highest point of the lowest path that was found on which the guest can travel without end in at least one direction, counted from the defect's lowest form (a form is a relaxed local minimum), at a fixed charge and spin. As for diffusion in equilibrium, the path needn't pass through that form, though a guest that starts there has to get out of it first. The guest may take a host atom's site while that atom stays beside it (within 3.3 Å for the lowest form, unless the path has a lower one, and about 4.7 Å on the way, or 0.3 Å more in the larger cell). It leaves out the energy to form the defect, and any trapping at others.", "method": "Plane-wave PAW DFT in our DFT code, on the host's r²SCAN lattice, with the supercell fixed and all atoms free. Forms were relaxed from many starts and joined by climbing-image elastic bands, in r²SCAN at 420 eV, in 64 sites with 2×2×2 k-points. The search then went on from its low forms and hops in 128 sites with one mean-value k-point. In all it took 42 relaxations and 10 bands in r²SCAN. r²SCAN's barrier is from single points on the deciding structures, at 520 eV with 2×2×2 k-points. HSE06's adds to each of those the change from r²SCAN to HSE06 in the 64-site cell, where both relaxed the forms and the bands. HSE06 had no search of its own. The barrier has no spin polarisation. Single points at 420 eV, with the searches' k-points, then tested the lowest form and the highest saddle against r²SCAN's triplet and, if that lay under 2.5 eV above, against a start with opposite spins. Warnings about magnetism can come from those. A charged cell has a uniform background, and no correction, which would nearly cancel in a barrier. There is no zero-point, thermal, spin–orbit or added dispersion term.", "known_errors": "Against measured barriers of interstitials, r²SCAN missed 13 in covalent semiconductors, mostly silicon, by 0.11 eV on average (at worst 0.75 too low); 5 of H, Li and He in TiO₂, SnO₂ and In₂O₃ by 0.42 eV on average (at worst 1.15 too low); and 10 loosely measured ones, most in nitrides, by 0.43 eV on average (at worst 1.15 too low). HSE06 did about as well. None was of a halogen or in HfO₂, ZrO₂ or Al₂O₃, and a measured barrier can include trapping or be along a harder direction. The search can miss a lower form or path. A second one, with other random starts and twice the effort, moved 3 of 97 barriers by over 0.1 eV. VASP, on the same structures, came within 0.02 eV of 18 r²SCAN barriers of closed-shell defects in hosts with a gap, on average, and 0.11 at worst.", "migration_barrier_eV": {"r2SCAN": 0.94, "HSE06": 0.94}, "r2SCAN_barrier_is_for_travel": "in all three dimensions", "directions": {"about": "These are r²SCAN's as relaxed, and those by extent count from form A. Directions and planes are in the conventional cell, and stand for their equivalents, which together may span more dimensions than one path does. All but the lowest had a lighter search, and so are upper bounds.", "r2SCAN_barriers_by_extent_of_travel_eV": {"in all three dimensions": 0.94}}, "path": {"about": "Structures and energies here are r²SCAN's as relaxed, before the final single points, and energies count from form A. A letter stands for all of a form's copies by symmetry, and a hop may be taken either way. Up to five of the lowest forms are listed, with those on the path. Other atoms than those named may lie well off their sites.", "forms": {"A": {"r2SCAN_energy_eV": 0.0, "is": "Na between the sites. Nearest to the guest are 4 Zn at 2.68 Å and 6 Se at 2.84 Å."}, "B": {"r2SCAN_energy_eV": 0.29, "is": "Na between the sites. Nearest to the guest are 4 Se at 2.57 Å and 6 Zn at 2.94 to 2.95 Å."}}, "hops": [{"hop": 1, "between": ["A", "B"], "largest_moves": "Na by 2.5 Å", "r2SCAN_energies_along_it_eV": [0.0, 0.38, 0.94, 0.73, 0.4, 0.29], "is_the_highest": true}], "a_sequence_of_hops_that_repeats": [1, 1], "at_the_highest_saddle": "Nearest to the guest are 3 Se at 2.52 Å and 3 Zn at 2.65 Å."}, "r2SCAN_as_relaxed_by_sites_in_the_supercell_eV": {"64": 0.95, "128": 0.94, "64, for the larger cell's form and saddle": 0.95}, "structures": {"about": "The cells are the host's r²SCAN ones. The atoms are those within 4.5 Å of the guest, in Å from it, as r²SCAN relaxed them. The saddle needn't lie beside the lowest form.", "space_group": "F-43m (216)", "conventional_cell_ang": [[5.666, 0.0, 0.0], [0.0, 5.666, 0.0], [0.0, 0.0, 5.666]], "supercell_ang": [[0.0, 11.332, 11.332], [11.332, 0.0, 11.332], [11.332, 11.332, 0.0]], "lowest_form": ["Na 0.00 0.00 0.00", "Zn 1.54 1.55 1.55", "Zn 1.54 -1.55 -1.55", "Zn -1.55 1.54 -1.55", "Zn -1.55 -1.55 1.55", "Se -2.84 0.00 0.00", "Se 0.00 0.00 2.84", "Se 0.00 2.84 0.00", "Se 0.00 -2.84 0.00", "Se 0.00 0.00 -2.84", "Se 2.84 0.00 0.00"], "highest_saddle": ["Na 0.00 0.00 0.00", "Se -2.21 -0.85 -0.86", "Se 0.86 -0.86 2.21", "Se 0.86 2.21 -0.86", "Zn 2.42 0.76 0.76", "Zn -0.77 -2.43 0.75", "Zn -0.77 0.76 -2.43", "Se -2.00 2.00 2.00", "Zn -0.62 0.62 3.52", "Zn -0.62 3.52 0.62", "Zn -3.52 0.62 0.62", "Zn 2.16 -2.15 -2.16", "Se 0.75 -3.60 -0.74", "Se 0.75 -0.74 -3.60", "Se 3.60 -0.74 -0.74"]}, "warnings_in_any_run_including_those_set_aside": {"cutoff_below_recommended": "The cutoff of 420 eV is below the recommended 500 eV.", "neb_end_point": "The first end point is at least 0.293 eV higher than another geometry on the same side of the energy maximum, so the barrier from this end point is underestimated.", "lost_moment": "An atom or the cell lost its initial magnetic moment."}, "run_times": ["a first look at one charge, with several r²SCAN relaxations side by side, in our DFT code (65 atoms): 620 s on 16 vCPUs (AMD EPYC).", "a stretch of the search, which is many r²SCAN relaxations and elastic bands, in our DFT code, 2 runs (65 to 129 atoms): 1,003 to 4,226 s each on 16 vCPUs (AMD EPYC).", "r²SCAN single point, in our DFT code, 2 runs (65 atoms): 67 to 78 s each on 16 vCPUs (AMD EPYC).", "r²SCAN single point, at the higher cutoff and on the finer mesh, in our DFT code, 2 runs (129 atoms): 200 to 212 s each on 16 vCPUs (AMD EPYC).", "relaxations in r²SCAN and then in HSE06, in our DFT code (65 atoms): 364 s on 16 vCPUs (AMD EPYC).", "elastic bands in r²SCAN and then in HSE06, with their ends' relaxations, in our DFT code (65 atoms): 1,165 s on 16 vCPUs (AMD EPYC).", "HSE06 single point, in our DFT code (65 atoms): 261 s on 16 vCPUs (AMD EPYC).", "r²SCAN single points that test a closed shell against spin-polarised states, in our DFT code, 3 runs (65 to 129 atoms): 164 to 276 s each on 16 vCPUs (AMD EPYC)."]}